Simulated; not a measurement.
{"material": "amorphous SiO₂/largely crystalline HfO₂ with an oxide layer of 75% Na and 25% Li", "family": "dipole layers between amorphous silica and largely crystalline hafnia", "design": {"dopant": "Li", "codopant": "Na", "share": 75}, "added_cations_1e14_per_cm2": {"Li": 1.81, "Na": 5.44}, "method": "Learned potentials made this structure. NEP89 quenched the two films, and PET-MAD relaxed them, and then, with every mass set to 25 u, melted the middle of the stack at 5000 K, held it at 3200 K for 4.5 ps, cooled it to 1400 K in 9 ps and then to 100 K, and relaxed it. r²SCAN at 500 eV (PAW, Γ point, dipole correction) then relaxed it for up to 12 steps, towards 0.12 eV/Å. Atoms tagged 0 stayed where the potentials put them, and those tagged 2 moved as one body. The undoped stacks' and crystalline oxides' values were calculated beforehand in the DFT code, with the same PAW files. A threshold shift is the vacuum step of a blank, which is the same stack with a layer of HfO₂, less this stack's.", "check_against_measurements": "This method missed its check: for six elements, differences between mean shifts were 0.32 V off, where 0.25 was allowed and predicting no change gives 0.44. That supports a large change's direction, and not its size. The other quantities are unchecked. No measured shift was compared for Li. No measured shift was compared for Na.", "limits": "There is no silicon channel, gate metal or fixed charge, and the layer was put at the interface by hand. The potentials have no explicit long-range electrostatics. PET-MAD's energies favour large dipoles more than r²SCAN's do, so it probably exaggerates differences between layers. The slab's free faces can set its gap. The melt's height is fixed by an assumed volume for each oxide, which the added thickness mostly repeats.", "note": "This is one small glass. Its step scatters from glass to glass by 0.6 to 1.2 V, depending on the layer, so only the mean of many is a prediction. A state's shares are as the DFT code divides it among the atoms, and another division would give other shares.", "zero_of_the_shifts": "The blank only adds HfO₂ to HfO₂, which should shift nothing, yet its vacuum step lies 0.26 ± 0.05 V from that of the stack with no layer, for an unknown cause. So the zero of these shifts is unsure by about that much, and those from the blank were mostly more negative than the measured ones.", "threshold_shift_of_all_cells_V": {"mean": -1.454, "standard_error": 0.088, "cells": 125, "mean_from_the_stack_with_no_layer": -1.189}, "r2SCAN": {"vacuum_step_hafnia_less_silica_eV": -2.248, "slab_gap_eV": 3.255, "highest_filled_state_shares": {"O": 0.94, "Si": 0.05, "Hf": 0.0, "Na": 0.02, "Li": 0.0}, "lowest_empty_state_shares": {"O": 0.39, "Si": 0.0, "Hf": 0.61, "Na": 0.0, "Li": 0.0}, "threshold_shift_V": 0.604, "largest_force_left_eV_per_angstrom": 0.08, "dopants": {"Li": {"effective_coordination_number": 2.94, "oxygen_bond_angstrom": 1.857, "share_of_its_oxygens_on_Si": 0.8, "share_of_its_oxygens_on_Hf": 0.2}, "Na": {"effective_coordination_number": 4.45, "oxygen_bond_angstrom": 2.414, "share_of_its_oxygens_on_Si": 0.68, "share_of_its_oxygens_on_Hf": 0.36}}, "Si_O_Si_bridges": 44, "oxygens_on_one_Si": 8, "O_O_bonds": 0}, "structure_from_the_learned_potentials": {"cell_angstrom": [10.5, 10.5, 28.0], "elements": "O Si Si O O Si Si O O Si O O Si O O O O O Si O O O O O O O O O Si O O Si O O O Si Si O O O Si O O O Si O O Si O O Si Si Si O Si O O O O Si O O Si Si Si O Si Si O O O O O O Hf O Hf Hf O O O O Hf Hf O Hf O O O O O O Hf Hf O O Hf Hf O O Hf O O Hf Hf O O O O Hf Hf O O Hf O O Hf O O O O O Hf O O Hf O Hf O Hf O O O O Hf O O O Hf O O O O Hf Na O Na Na O Li Li Na Na O O Na", "tags": "011101000001011010001111010101010000000011110111101000111001010111011001112211222121221112221211221122122221111211211122121212111222221211221121111111111111", "positions_angstrom": [[0.079, 10.281, 7.783], [7.263, 3.061, 12.059], [6.893, 6.333, 9.778], [1.238, 3.651, 9.947], [1.404, 2.57, 7.579], [6.44, 3.442, 9.166], [5.028, 10.358, 7.147], [2.867, 2.865, 5.469], [10.083, 4.404, 7.803], [9.795, 4.608, 6.191], [2.537, 8.238, 8.551], [7.462, 3.348, 10.432], [1.362, 2.436, 5.958], [8.477, 6.299, 10.025], [4.276, 0.307, 11.238], [9.0, 10.304, 5.624], [6.426, 7.658, 8.944], [5.268, 10.115, 8.726], [1.043, 3.939, 8.379], [8.203, 4.44, 5.84], [8.241, 9.405, 9.266], [3.979, 5.712, 12.613], [0.437, 2.294, 12.01], [0.561, 9.244, 10.052], [4.459, 1.349, 6.844], [9.847, 10.385, 12.518], [0.972, 0.906, 5.567], [4.066, 8.063, 11.304], [0.024, 10.211, 6.145], [1.635, 4.624, 12.726], [4.045, 9.175, 6.614], [4.572, 1.986, 11.13], [6.815, 3.069, 7.623], [0.403, 8.743, 5.624], [2.076, 5.134, 7.984], [9.358, 0.05, 8.835], [3.682, 5.298, 8.206], [0.218, 3.483, 5.431], [10.279, 6.094, 5.741], [7.656, 1.917, 5.504], [4.376, 6.442, 11.184], [9.581, 7.226, 12.247], [6.03, 6.357, 11.192], [3.181, 2.568, 11.552], [0.621, 7.326, 6.364], [3.816, 5.673, 9.852], [8.366, 1.866, 12.302], [4.958, 9.406, 11.74], [6.396, 9.348, 10.958], [2.228, 7.192, 6.154], [9.818, 6.281, 10.99], [4.264, 2.882, 6.315], [7.805, 0.562, 6.369], [8.265, 0.832, 7.914], [9.735, 1.225, 11.671], [5.188, 2.503, 9.677], [6.293, 5.066, 8.973], [6.435, 10.212, 6.365], [4.238, 3.925, 7.572], [2.825, 5.181, 13.691], [4.31, 6.599, 7.452], [10.004, 4.716, 11.469], [3.308, 7.849, 7.163], [0.868, 3.791, 11.532], [1.037, 7.962, 9.235], [9.744, 1.07, 10.044], [7.058, 3.302, 6.052], [6.609, 9.218, 9.359], [0.739, 6.671, 10.243], [5.545, 3.432, 5.435], [0.199, 7.421, 7.949], [7.457, 4.206, 13.124], [9.791, 7.264, 18.942], [7.01, 9.503, 17.288], [4.162, 3.712, 21.043], [0.28, 3.715, 22.518], [5.697, 8.638, 18.461], [3.028, 7.256, 16.451], [5.578, 5.467, 20.561], [3.048, 5.462, 20.755], [2.722, 0.211, 22.566], [5.392, 9.364, 13.265], [6.826, 1.961, 22.144], [0.214, 5.522, 18.389], [8.299, 5.463, 20.756], [6.827, 8.961, 22.144], [2.145, 9.078, 16.77], [4.228, 7.232, 18.966], [9.454, 5.173, 16.816], [7.971, 7.211, 22.568], [5.531, 3.715, 22.516], [5.575, 1.965, 20.558], [3.138, 3.615, 16.786], [1.577, 8.96, 22.145], [6.677, 4.067, 17.862], [9.587, 3.632, 18.943], [1.577, 5.461, 22.146], [4.163, 7.213, 21.045], [9.875, 9.129, 16.794], [1.533, 3.894, 18.06], [1.576, 1.962, 22.144], [0.281, 0.215, 22.517], [4.317, 3.706, 18.928], [9.414, 3.712, 21.044], [9.413, 7.214, 21.044], [0.28, 7.217, 22.52], [0.326, 1.966, 20.56], [7.447, 1.675, 17.803], [9.706, 0.237, 18.85], [6.076, 9.368, 15.185], [5.393, 5.543, 18.471], [3.049, 8.961, 20.756], [3.198, 3.981, 14.756], [8.523, 3.478, 17.325], [7.972, 0.211, 22.566], [1.748, 0.181, 18.668], [8.606, 0.158, 16.925], [4.053, 5.492, 16.917], [2.721, 7.209, 22.568], [3.048, 1.964, 20.755], [7.008, 7.724, 14.811], [8.298, 8.963, 20.756], [3.303, 0.237, 16.997], [2.723, 3.711, 22.569], [1.546, 6.869, 17.768], [9.412, 0.213, 21.043], [2.056, 1.81, 16.737], [5.654, 2.14, 18.438], [4.663, 0.22, 18.667], [4.162, 0.213, 21.043], [5.53, 0.216, 22.517], [0.328, 5.467, 20.561], [8.299, 1.963, 20.754], [5.53, 7.216, 22.519], [0.591, 8.934, 18.308], [0.327, 8.966, 20.56], [2.518, 6.474, 14.673], [4.578, 2.245, 16.8], [6.827, 5.461, 22.145], [5.577, 8.965, 20.561], [6.757, 6.965, 18.344], [4.325, 0.087, 15.375], [7.973, 3.711, 22.568], [0.666, 1.838, 18.36], [4.082, 1.906, 13.935], [4.734, 8.372, 16.654], [8.325, 7.332, 16.725], [6.21, 5.961, 13.623], [9.793, 1.959, 16.772], [8.694, 0.718, 13.781], [0.054, 8.829, 11.826], [7.94, 8.642, 12.705], [1.952, 0.724, 10.346], [7.681, 0.164, 15.122], [5.782, 2.313, 12.216], [9.323, 5.391, 13.649]]}, "structure_after_r2SCAN": {"cell_angstrom": [10.5, 10.5, 28.0], "elements": "O Si Si O O Si Si O O Si O O Si O O O O O Si O O O O O O O O O Si O O Si O O O Si Si O O O Si O O O Si O O Si O O Si Si Si O Si O O O O Si O O Si Si Si O Si Si O O O O O O Hf O Hf Hf O O O O Hf Hf O Hf O O O O O O Hf Hf O O Hf Hf O O Hf O O Hf Hf O O O O Hf Hf O O Hf O O Hf O O O O O Hf O O Hf O Hf O Hf O O O O Hf O O O Hf O O O O Hf Na O Na Na O Li Li Na Na O O Na", "tags": "011101000001011010001111010101010000000011110111101000111001010111011001112211222121221112221211221122122221111211211122121212111222221211221121111111111111", "positions_angstrom": [[0.079, 10.281, 7.783], [7.162, 2.946, 12.022], [6.847, 6.363, 9.733], [1.156, 3.593, 9.928], [1.404, 2.57, 7.579], [6.388, 3.458, 9.14], [5.028, 10.358, 7.147], [2.867, 2.865, 5.469], [10.083, 4.404, 7.803], [9.795, 4.608, 6.191], [2.537, 8.238, 8.551], [7.373, 3.351, 10.432], [1.362, 2.436, 5.958], [8.425, 6.389, 9.985], [4.127, 0.292, 10.993], [9.0, 10.304, 5.624], [6.405, 7.686, 8.896], [5.268, 10.115, 8.726], [1.043, 3.939, 8.379], [8.203, 4.44, 5.84], [8.227, 9.437, 9.318], [3.885, 5.735, 12.543], [0.305, 2.34, 12.042], [0.552, 9.237, 10.046], [4.459, 1.349, 6.844], [9.846, 10.364, 12.491], [0.972, 0.906, 5.567], [3.937, 8.024, 11.064], [0.024, 10.211, 6.145], [1.486, 4.711, 12.512], [4.045, 9.175, 6.614], [4.486, 1.953, 11.025], [6.815, 3.069, 7.623], [0.403, 8.743, 5.624], [2.076, 5.134, 7.984], [9.358, 0.05, 8.835], [3.682, 5.298, 8.206], [0.218, 3.483, 5.431], [10.279, 6.094, 5.741], [7.656, 1.917, 5.504], [4.318, 6.432, 11.111], [9.528, 7.191, 12.254], [5.972, 6.369, 11.15], [3.126, 2.553, 11.506], [0.621, 7.326, 6.364], [3.794, 5.584, 9.836], [8.259, 1.742, 12.196], [4.761, 9.388, 11.518], [6.296, 9.331, 10.936], [2.228, 7.192, 6.154], [9.748, 6.298, 10.957], [4.264, 2.882, 6.315], [7.805, 0.562, 6.369], [8.265, 0.832, 7.914], [9.7, 1.198, 11.647], [5.121, 2.527, 9.612], [6.277, 5.083, 8.935], [6.435, 10.212, 6.365], [4.238, 3.925, 7.572], [2.642, 5.204, 13.508], [4.31, 6.599, 7.452], [9.814, 4.702, 11.355], [3.308, 7.849, 7.163], [0.673, 3.803, 11.452], [1.033, 7.954, 9.236], [9.782, 1.081, 10.021], [7.058, 3.302, 6.052], [6.598, 9.23, 9.349], [0.693, 6.665, 10.243], [5.545, 3.432, 5.435], [0.199, 7.421, 7.949], [7.352, 4.04, 13.154], [9.31, 7.201, 18.552], [6.612, 9.494, 17.021], [3.68, 3.654, 20.65], [-0.202, 3.657, 22.125], [5.275, 8.586, 18.102], [2.665, 7.211, 16.239], [5.096, 5.409, 20.167], [2.566, 5.404, 20.362], [2.24, 0.153, 22.173], [4.978, 9.331, 13.073], [6.344, 1.903, 21.751], [-0.257, 5.464, 18.003], [7.818, 5.404, 20.363], [6.345, 8.902, 21.751], [1.762, 9.016, 16.51], [3.763, 7.175, 18.563], [9.057, 5.112, 16.37], [7.49, 7.152, 22.174], [5.049, 3.657, 22.122], [5.093, 1.907, 20.165], [2.733, 3.571, 16.527], [1.095, 8.901, 21.752], [6.25, 4.006, 17.476], [9.078, 3.591, 18.528], [1.095, 5.403, 21.753], [3.682, 7.154, 20.652], [9.489, 9.082, 16.415], [1.077, 3.85, 17.755], [1.095, 1.903, 21.751], [-0.201, 0.157, 22.124], [3.872, 3.649, 18.543], [8.932, 3.654, 20.651], [8.931, 7.155, 20.651], [-0.202, 7.158, 22.127], [-0.156, 1.908, 20.167], [7.021, 1.648, 17.385], [9.231, 0.188, 18.489], [5.699, 9.297, 14.905], [5.011, 5.485, 18.098], [2.567, 8.903, 20.363], [2.917, 3.959, 14.528], [8.081, 3.424, 16.857], [7.49, 0.152, 22.173], [1.267, 0.156, 18.327], [8.201, 0.102, 16.583], [3.666, 5.43, 16.599], [2.24, 7.151, 22.175], [2.566, 1.906, 20.362], [6.668, 7.667, 14.572], [7.817, 8.904, 20.362], [2.854, 0.225, 16.678], [2.241, 3.653, 22.176], [1.096, 6.807, 17.462], [8.93, 0.155, 20.649], [1.615, 1.796, 16.401], [5.245, 2.083, 18.057], [4.215, 0.172, 18.33], [3.68, 0.154, 20.65], [5.048, 0.158, 22.123], [-0.154, 5.408, 20.168], [7.817, 1.905, 20.361], [5.048, 7.157, 22.126], [0.165, 8.865, 17.939], [-0.155, 8.907, 20.167], [2.219, 6.475, 14.45], [4.142, 2.175, 16.459], [6.345, 5.403, 21.752], [5.095, 8.907, 20.168], [6.343, 6.926, 18.031], [3.928, 0.015, 15.125], [7.491, 3.653, 22.175], [0.201, 1.81, 17.981], [3.7, 1.847, 13.709], [4.38, 8.282, 16.308], [7.951, 7.28, 16.417], [6.063, 5.806, 13.501], [9.369, 1.904, 16.374], [8.554, 0.589, 13.625], [0.048, 8.799, 11.84], [7.81, 8.539, 12.634], [1.845, 0.8, 10.109], [7.322, 0.071, 14.778], [5.693, 2.187, 12.132], [9.208, 5.328, 13.648]]}, "run_times": ["melt and quench of 2 cells with the learned potential PET-MAD, 64 runs (156 atoms): 2,071 to 7,393 s each on 4 vCPUs (AMD EPYC, Intel Xeon).", "r²SCAN relaxation, 126 runs (156 atoms): 105 to 1,042 s each on 16 vCPUs (AMD EPYC, Intel Xeon).", "HSE06 single point, 4 runs (156 atoms): 309 to 415 s each on 16 vCPUs (AMD EPYC)."]}